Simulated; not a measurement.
{"formula": "Cs2HgSn3S8", "space_group": "P2_12_12_1", "property": "relaxed structure and ground state", "method": {"name": "PBEsol", "program": "dft", "in_general": "The crystal is relaxed with density functional theory in a plane-wave PAW code, using PBEsol, a GGA functional, with spin. DFT starts from a learned potential's guess (PET-MAD or PET-OMat) where that lies near the starting structure, and from the starting structure too where the guess goes far. A few collinear magnetic orders are tried wherever a moment survives, and the relaxation keeps the starting symmetry unless such an order lowers it. All this is at 0 K, for perfectly ordered crystals, without zero-point energy, spin–orbit coupling, a Hubbard U or long-range dispersion forces."}, "structure": {"cell": {"a": 7.684, "b": 12.35, "c": 17.909}, "sites": [["Cs", "4a", 0.2277, 0.1918, 0.1635], ["Cs", "4a", 0.2444, 0.1353, 0.5537], ["Hg", "4a", 0.0281, 0.997, 0.3506], ["Sn", "4a", 0.0161, 0.4804, 0.6518], ["Sn", "4a", 0.2286, 0.4244, 0.9843], ["Sn", "4a", 0.2346, 0.4535, 0.3206], ["S", "4a", 0.0036, 0.1003, 0.7388], ["S", "4a", 0.0059, 0.6164, 0.5517], ["S", "4a", 0.0282, 0.8867, 0.2287], ["S", "4a", 0.0365, 0.8693, 0.4611], ["S", "4a", 0.2286, 0.8642, 0.8557], ["S", "4a", 0.2294, 0.6256, 0.161], ["S", "4a", 0.2358, 0.6157, 0.9492], ["S", "4a", 0.2434, 0.6439, 0.3573]], "relaxed_in": "PBEsol", "starting_structure": "a measured one from the Crystallography Open Database", "before_relaxation": {"space_group": "P2_12_12_1", "cell": {"a": 7.667, "b": 12.341, "c": 17.901}, "sites": [["Cs", "4a", 0.2379, 0.1837, 0.1593], ["Cs", "4a", 0.2458, 0.1368, 0.5541], ["Hg", "4a", 0.0301, 0.9951, 0.3503], ["Sn", "4a", 0.0148, 0.4811, 0.6516], ["Sn", "4a", 0.231, 0.4269, 0.9842], ["Sn", "4a", 0.2344, 0.4534, 0.3196], ["S", "4a", 0.0041, 0.0988, 0.7388], ["S", "4a", 0.0041, 0.6121, 0.5509], ["S", "4a", 0.0246, 0.8854, 0.2294], ["S", "4a", 0.0326, 0.871, 0.4628], ["S", "4a", 0.2288, 0.8666, 0.854], ["S", "4a", 0.231, 0.6222, 0.1593], ["S", "4a", 0.2383, 0.6161, 0.9473], ["S", "4a", 0.2402, 0.6425, 0.3586]]}}, "values": {"volume_Å3_per_atom": 30.35, "density_g_per_cm3": 4.22, "formation_energy_eV_per_atom": -0.623, "band_gap_eV": 1.6, "least_direct_gap_eV": 1.6, "magnetic_order": "none"}, "measured": ["Measured at an unlisted temperature: a = 7.667 Å, b = 12.341 Å and c = 17.901 Å (Morris et al., Chemistry of Materials, 2013; COD 4001814). The relaxed volume is 0.3% larger. In the measured cell, the relaxed fractional coordinates put every atom within 0.15 Å of its measured place."], "notes_on_the_results": {"notes": ["Relaxed Cs₂HgSn₃S₈: space group P2_12_12_1, 56 atoms in the primitive cell, 30.35 Å³ per atom, 4.22 g/cm³", "Neighbours: Cs1 has 11 S at 3.53 to 4.37 Å, 1 Hg at 4.26 Å and 2 Sn at 4.28 and 4.31 Å [1 more S at 4.78 Å]. Cs2 has 9 S at 3.53 to 4.15 Å [1 more S at 4.88 Å]. Hg has 4 S at 2.53 to 2.57 Å [HgS₄ tetrahedron, angles 99 to 118°]. Sn1, Sn2 and Sn3 have 4 S at 2.35 to 2.47 Å [SnS₄, with angles of 95 to 118°]. S1 has 2 Sn at 2.42 and 2.46 Å (98° apart) and 3 Cs (1 at 3.76, 1 at 3.82 and 1 at 4.37 Å). S2 has 2 Sn at 2.42 and 2.46 Å (101° apart) and 3 Cs (1 at 3.72, 1 at 4.15 and 1 at 4.35 Å). S3 has 1 Sn at 2.35 Å, 1 Hg at 2.57 Å (Sn–S–Hg 98°) and 3 Cs (1 at 3.60, 1 at 3.66 and 1 at 4.23 Å). S4 has 1 Sn at 2.36 Å, 1 Hg at 2.53 Å (Sn–S–Hg 97°) and 3 Cs (1 at 3.73, 1 at 4.01 and 1 at 4.12 Å). S5 has 1 Sn at 2.37 Å, 1 Hg at 2.54 Å (Sn–S–Hg 100°) and 2 Cs at 3.53 and 3.55 Å. S6 has 1 Sn at 2.36 Å, 1 Hg at 2.55 Å (Sn–S–Hg 107°) and 1 Cs at 3.53 Å. S7 has 2 Sn at 2.45 and 2.47 Å (85° apart) and 3 Cs (1 at 3.60, 1 at 3.70 and 1 at 4.00 Å). S8 has 2 Sn at 2.44 Å (85° apart) and 2 Cs at 3.69 and 4.12 Å. The shortest Sn–Sn distance is 3.31 Å and Hg–Sn 3.67 Å.", "Formation energy: −0.623 eV per atom, from bcc Cs (space group Im-3m), solid Hg (space group R-3m), white Sn (space group I4_1/amd; PBEsol puts this form 26 meV per atom lower than grey Sn) and orthorhombic S₈ (space group Fddd).", "Magnetism: no moments survive from a start with parallel spins.", "Band gap (PBEsol): 1.60 eV, direct, at Γ."]}, "run_times": {"this_calculation": ["The learned potential PET-MAD, first guess at the structure, which DFT may not use (56 atoms): 11 s on 4 vCPUs (Intel Xeon).", "PBEsol single point, 2 runs (56 atoms): 45 s (6 k-points, spin-polarised) and 47 s (45 k-points) on 16 vCPUs.", "PBEsol relaxation (56 atoms, 6 k-points, 8 steps): 61 s on 16 vCPUs (Intel Xeon).", "PBEsol single point with band energies, 2 runs (56 atoms, 8 k-points): 61 s (bands at 27 k-points) and 65 s (bands at 4 k-points) on 16 vCPUs.", "Together these used 75 vCPU-minutes."]}}